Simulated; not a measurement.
{"material": "ErAs on GaN(10-10)", "family": "contacts to nitride semiconductors", "design": {"semiconductor": "GaN", "face": "(10-10)", "contact": "ErAs"}, "name": "ErAs on GaN(10-10)", "semiconductor": "GaN", "semiconductor_face": "(10-10)", "contact": "ErAs", "contact_structure": "rock salt", "contact_space_group": "Fm-3m", "spin": "none, so any magnetic order is left out", "terminating_element": null, "segregated_element": null, "method": "Periodic cells of alternating semiconductor and contact, each with two interfaces and its own orientation of the contact, which takes the strain. The learned potential PET-MAD chose each cell's endings and arrangement. Our DFT code then relaxed all but the semiconductor's middle in r²SCAN (PAW, 480 eV). A barrier joins r²SCAN's Fermi level to the bulk's HSE06 band edges through the electrostatic potential in that middle, with spin–orbit coupling in the valence edge. It and the interface energy are means of the cell's two interfaces. The interface energy is against the bulk semiconductor and the strained contact, whose strain energy is the learned potential's, at the chemical potentials given, which are in the middle of any range that is left free, and against the pure element for any added atoms. That with no reservoir has each cell at the potentials that favour it least, of those that the two crystals allow. A relaxation has settled once its forces are under 0.12 eV/Å and the next step promises under 0.03 eV, or once they are under 0.35 eV/Å and two steps have gained under 0.03 eV.", "check_against_measurements": {"summary": "This method failed its comparison with measurements on such contacts. Against published electron barriers of 13 contacts on GaN and AlN, it was 1.16 eV off (root mean square), though studies of n-type and p-type layers differ by more than that among themselves. Within one study, the difference between two contacts was 1.00 eV off, which is worse than the 0.42 eV of predicting none. AlGaN₂, BN, most compounds and interface energies are unchecked. That comparison came before the search was made to favour stoichiometric faces, and a rerun of most of its cases was still worse than predicting none. The calculated gaps of GaN and AlN are 3.15 and 5.61 eV, against a measured 3.43 (Liu et al., MRS Proceedings) and 6.02 (Physical Review B 82, 075208, 2010). So these values are this method's, and aren't known to be a real contact's.", "properties": {}}, "known_limit": "Where our DFT code holds a lanthanide's 4f shell in the core, it uses pslibrary's PAW files with an added f projector. That projector was set by agreement with VASP, so a repeat in VASP isn't wholly independent.", "notes": ["arsenic's chemical potential is against its layers as r²SCAN relaxed them, which lie much further apart than in grey arsenic", "the 4f electrons of Er are held in the core, as for a trivalent atom", "every interface is clean and at 0 K; the search lets the outer 3 to 4 Å of each crystal mix, which for a reactive metal can take up most or all of the contact, as that may be only 11 Å thick", "the search is short and can miss the lowest arrangement, and the barriers have no image lowering or band bending", "the k-mesh is shifted to leave out the zone's centre, so states at a band's very edge aren't sampled; a negative barrier means that the Fermi level lies in the band, and its size is rough", "VASP supplied the band edges' small steps from the k-mesh to the true extrema, and the spin–orbit shift", "the learned potential was given Y in place of Er", "in choosing the cells, any more or less N than a stoichiometric face has was priced at whichever end of the semiconductor's range of chemical potentials favours it least"], "caution": "Some of these results are doubtful; see the notes after them.", "electron_barrier_eV": 1.05, "hole_barrier_eV": 2.11, "hse06_band_gap_eV": 3.15, "interface_energy_J_per_m2": 1.07, "interface_energy_with_no_reservoir_J_per_m2": 1.58, "values_are": "means over the cells", "cells_without_a_result": 0, "barrier_standard_error_eV": 0.27, "barrier_standard_error_is": "from the 0.27 eV by which such a contact's cells usually scatter", "chemical_potentials_against_the_elements_eV": {"Ga": -0.65, "N": -0.65, "Er": -1.8, "As": -1.8}, "cells": [{"contact_face": "(100)", "contact_strains_percent": [6.7, -5.9], "area_angstrom2": 66.2, "formula": "As18Er20Ga63N64", "electron_barrier_eV": 1.05, "hole_barrier_eV": 2.11, "interface_energy_J_per_m2": 1.07, "k_mesh": [4, 4, 1], "largest_force_eV_per_angstrom": 0.093, "relaxation_settled": true, "thickest_mixed_layer_angstrom": 2.6, "contact_atoms": 38, "contact_atoms_over_3.6_angstrom_from_the_semiconductors": 21, "structure_from_the_learned_potential": {"lattice_angstrom": [[3.188, 5.194, 0.0], [-9.565, 5.194, 0.0], [4.015, -1.443, 36.569]], "species": ["As", "Er", "As", "Er", "Er", "Er", "As", "As", "Ga", "As", "As", "As", "Er", "Er", "Er", "Er", "N", "N", "N", "N", "Ga", "Ga", "Ga", "Ga", "Ga", "N", "Ga", "N", "N", "N", "Ga", "N", "N", "Ga", "Ga", "N", "Ga", "Ga", "N", "N", "Ga", "Ga", "N", "N", "N", "Ga", "Ga", "Ga", "N", "Ga", "N", "Ga", "N", "Ga", "N", "Ga", "N", "Ga", "N", "Ga", "N", "Ga", "N", "Ga", "N", "Ga", "N", "Ga", "N", "Ga", "N", "Ga", "N", "Ga", "N", "Ga", "N", "Ga", "N", "Ga", "N", "Ga", "N", "Ga", "N", "Ga", "N", "Ga", "N", "Ga", "N", "Ga", "N", "Ga", "N", "Ga", "N", "Ga", "N", "Ga", "N", "Ga", "N", "Ga", "N", "Ga", "N", "Ga", "N", "Ga", "N", "Ga", "Ga", "N", "N", "N", "Ga", "Ga", "N", "N", "Ga", "Ga", "N", "Ga", "N", "Ga", "N", "Ga", "N", "N", "N", "Ga", "Ga", "N", "Ga", "Ga", "Ga", "Ga", "N", "N", "N", "N", "Er", "Er", "Er", "Er", "As", "As", "As", "As", "Er", "As", "As", "Er", "Er", "As", "Er", "Er", "Er", "Er", "Er", "As", "As", "As", "As"], "cartesian_positions_angstrom": [[-7.935, 5.665, -15.612], [-6.361, 8.326, -15.65], [0.704, 4.174, -15.338], [-5.526, 4.408, -15.43], [-0.883, 1.583, -15.326], [-1.638, 5.584, -15.337], [-3.971, 7.061, -15.31], [-3.211, 2.987, -15.249], [-7.148, 6.56, -13.393], [-5.648, 4.781, -12.508], [-1.573, 5.593, -12.469], [-0.721, 0.946, -12.457], [0.731, 3.652, -12.39], [-3.919, 7.301, -12.333], [-3.111, 2.913, -12.005], [-8.004, 5.265, -10.589], [-4.726, 8.215, -10.385], [1.545, 3.278, -10.243], [-1.682, 3.22, -10.122], [-4.678, 3.138, -10.118], [-1.602, 5.151, -10.051], [1.618, 5.234, -9.991], [-4.802, 5.05, -9.981], [-6.34, 7.789, -9.338], [-3.171, 7.77, -9.246], [-3.199, 5.813, -9.21], [-0.049, 2.627, -9.228], [-6.348, 5.837, -9.2], [-0.012, 5.813, -9.167], [-0.033, 0.688, -9.132], [-3.177, 2.568, -9.048], [-6.371, 8.422, -7.455], [-3.191, 8.423, -7.409], [-6.391, 5.199, -7.364], [-6.368, 10.382, -7.338], [-0.002, 3.231, -7.368], [-3.193, 5.192, -7.315], [0.002, 5.17, -7.296], [-3.183, 3.24, -7.274], [-1.599, 5.839, -6.432], [-4.795, 7.792, -6.472], [-7.953, 7.787, -6.472], [-4.794, 5.831, -6.439], [-7.967, 5.83, -6.436], [1.598, 5.822, -6.417], [-1.619, 7.795, -6.418], [-1.571, 2.582, -6.404], [-1.595, 5.195, -4.582], [-1.59, 3.242, -4.588], [1.597, 5.183, -4.581], [1.598, 3.229, -4.622], [-4.786, 5.201, -4.591], [-4.79, 3.243, -4.596], [-7.969, 5.193, -4.593], [-4.785, 8.428, -4.626], [-3.188, 2.599, -3.682], [0.0, 5.836, -3.682], [0.0, 2.599, -3.682], [0.0, 0.642, -3.682], [-3.188, 7.792, -3.682], [-3.188, 5.836, -3.682], [-6.377, 7.792, -3.682], [-6.377, 5.836, -3.682], [0.0, 5.196, -1.841], [0.0, 3.239, -1.841], [0.0, 0.002, -1.841], [-6.377, 8.433, -1.841], [-3.188, 5.196, -1.841], [-3.188, 3.239, -1.841], [-6.377, 5.196, -1.841], [-3.188, 8.433, -1.841], [-1.594, 2.599, -0.92], [1.594, 5.836, -0.92], [1.594, 2.599, -0.92], [-7.971, 5.836, -0.92], [-4.783, 2.599, -0.92], [-1.594, 5.836, -0.92], [-4.783, 7.792, -0.92], [-4.783, 5.836, -0.92], [1.594, 5.196, 0.92], [1.594, 3.239, 0.92], [-7.971, 5.196, 0.92], [-4.783, 8.433, 0.92], [-1.594, 5.196, 0.92], [-1.594, 3.239, 0.92], [-4.783, 5.196, 0.92], [-4.783, 3.239, 0.92], [0.0, 2.599, 1.841], [0.0, 0.642, 1.841], [-6.377, 7.792, 1.841], [-6.377, 5.836, 1.841], [-3.188, 2.599, 1.841], [0.0, 5.836, 1.841], [-3.188, 7.792, 1.841], [-3.188, 5.836, 1.841], [0.0, 0.002, 3.682], [-6.377, 8.433, 3.682], [-6.377, 5.196, 3.682], [-3.188, 8.433, 3.682], [0.0, 5.196, 3.682], [0.0, 3.239, 3.682], [-3.188, 5.196, 3.682], [-3.188, 3.239, 3.682], [1.598, 2.588, 4.584], [-7.967, 5.828, 4.62], [-4.78, 7.793, 4.597], [-4.785, 5.834, 4.62], [-1.596, 2.601, 4.587], [1.598, 5.842, 4.587], [-4.786, 2.606, 4.594], [-1.6, 5.842, 4.593], [1.617, 5.186, 6.405], [-1.617, 5.204, 6.419], [1.603, 3.233, 6.416], [-4.777, 8.435, 6.434], [-4.795, 3.244, 6.436], [-4.798, 5.204, 6.468], [-7.951, 5.196, 6.472], [-1.6, 3.248, 6.436], [0.005, 5.846, 7.277], [0.009, 2.582, 7.299], [-3.202, 2.607, 7.325], [-0.001, 0.641, 7.364], [-6.363, 7.796, 7.349], [-3.192, 5.841, 7.392], [-3.202, 7.815, 7.378], [-6.372, 5.837, 7.449], [0.013, 5.172, 9.052], [-6.394, 8.48, 9.139], [0.005, 3.224, 9.16], [-3.157, 8.458, 9.198], [3.143, 5.224, 9.219], [-3.178, 5.197, 9.221], [-3.216, 3.232, 9.212], [-6.328, 5.216, 9.34], [-1.603, 2.575, 10.016], [-7.932, 7.855, 10.027], [-1.629, 7.667, 10.047], [1.517, 5.844, 10.12], [-1.502, 5.728, 10.112], [-8.025, 5.863, 10.261], [-4.716, 5.685, 10.366], [-4.79, 7.927, 10.653], [0.008, 5.559, 11.994], [-3.813, 4.738, 12.242], [0.56, 1.068, 12.314], [-7.202, 8.723, 12.39], [-1.558, 3.0, 12.438], [-2.409, 7.641, 12.47], [0.031, 5.512, 15.2], [2.333, 4.001, 15.254], [0.739, 1.406, 15.267], [-3.884, 4.384, 15.203], [-2.316, 6.946, 15.226], [-1.566, 2.899, 15.277], [-4.794, 8.046, 15.469], [-6.382, 5.45, 15.536], [0.786, 1.531, 18.303], [-4.81, 8.043, 18.3], [-3.9, 4.252, 18.113], [0.046, 5.516, 18.152], [-6.382, 5.427, 18.337], [-2.327, 6.848, 18.138], [-1.541, 2.909, 18.202], [2.358, 4.132, 18.292]]}, "structure_relaxed_in_r2scan": {"lattice_angstrom": [[3.188, 5.194, 0.0], [-9.565, 5.194, 0.0], [3.939, -1.459, 36.272]], "species": ["As", "Er", "As", "Er", "Er", "Er", "As", "As", "Ga", "As", "As", "As", "Er", "Er", "Er", "Er", "N", "N", "N", "N", "Ga", "Ga", "Ga", "Ga", "Ga", "N", "Ga", "N", "N", "N", "Ga", "N", "N", "Ga", "Ga", "N", "Ga", "Ga", "N", "N", "Ga", "Ga", "N", "N", "N", "Ga", "Ga", "Ga", "N", "Ga", "N", "Ga", "N", "Ga", "N", "Ga", "N", "Ga", "N", "Ga", "N", "Ga", "N", "Ga", "N", "Ga", "N", "Ga", "N", "Ga", "N", "Ga", "N", "Ga", "N", "Ga", "N", "Ga", "N", "Ga", "N", "Ga", "N", "Ga", "N", "Ga", "N", "Ga", "N", "Ga", "N", "Ga", "N", "Ga", "N", "Ga", "N", "Ga", "N", "Ga", "N", "Ga", "N", "Ga", "N", "Ga", "N", "Ga", "N", "Ga", "N", "Ga", "Ga", "N", "N", "N", "Ga", "Ga", "N", "N", "Ga", "Ga", "N", "Ga", "N", "Ga", "N", "Ga", "N", "N", "N", "Ga", "Ga", "N", "Ga", "Ga", "Ga", "Ga", "N", "N", "N", "N", "Er", "Er", "Er", "Er", "As", "As", "As", "As", "Er", "As", "As", "Er", "Er", "As", "Er", "Er", "Er", "Er", "Er", "As", "As", "As", "As"], "cartesian_positions_angstrom": [[-7.882, 5.686, -15.414], [-6.251, 8.362, -15.511], [0.773, 4.155, -15.24], [-5.455, 4.448, -15.327], [-0.858, 1.563, -15.191], [-1.58, 5.566, -15.246], [-3.87, 7.088, -15.273], [-3.167, 2.982, -15.159], [-6.997, 6.662, -13.258], [-5.57, 4.808, -12.46], [-1.584, 5.601, -12.412], [-0.834, 0.955, -12.349], [0.775, 3.663, -12.35], [-3.928, 7.31, -12.352], [-3.11, 2.925, -11.978], [-8.012, 5.28, -10.621], [-4.726, 8.249, -10.398], [1.543, 3.287, -10.226], [-1.69, 3.223, -10.085], [-4.671, 3.142, -10.09], [-1.608, 5.149, -10.033], [1.619, 5.267, -10.013], [-4.825, 5.061, -10.005], [-6.344, 7.804, -9.351], [-3.172, 7.78, -9.265], [-3.222, 5.823, -9.199], [-0.044, 2.623, -9.231], [-6.38, 5.849, -9.206], [-0.012, 5.814, -9.138], [-0.009, 0.678, -9.13], [-3.183, 2.566, -9.037], [-6.37, 8.427, -7.443], [-3.196, 8.433, -7.404], [-6.4, 5.207, -7.382], [-6.365, 10.384, -7.348], [-0.002, 3.23, -7.354], [-3.202, 5.199, -7.33], [0.003, 5.169, -7.304], [-3.185, 3.249, -7.254], [-1.604, 5.842, -6.432], [-4.796, 7.794, -6.479], [-7.952, 7.788, -6.476], [-4.8, 5.836, -6.439], [-7.968, 5.835, -6.43], [1.599, 5.825, -6.414], [-1.624, 7.799, -6.424], [-1.573, 2.584, -6.405], [-1.597, 5.196, -4.591], [-1.589, 3.243, -4.58], [1.598, 5.183, -4.588], [1.599, 3.23, -4.615], [-4.788, 5.202, -4.601], [-4.791, 3.244, -4.589], [-7.969, 5.193, -4.6], [-4.785, 8.428, -4.619], [-3.188, 2.599, -3.682], [0.0, 5.836, -3.682], [0.0, 2.599, -3.682], [0.0, 0.642, -3.682], [-3.188, 7.792, -3.682], [-3.188, 5.836, -3.682], [-6.377, 7.792, -3.682], [-6.377, 5.836, -3.682], [0.0, 5.196, -1.841], [0.0, 3.239, -1.841], [0.0, 0.002, -1.841], [-6.377, 8.433, -1.841], [-3.188, 5.196, -1.841], [-3.188, 3.239, -1.841], [-6.377, 5.196, -1.841], [-3.188, 8.433, -1.841], [-1.594, 2.599, -0.92], [1.594, 5.836, -0.92], [1.594, 2.599, -0.92], [-7.971, 5.836, -0.92], [-4.783, 2.599, -0.92], [-1.594, 5.836, -0.92], [-4.783, 7.792, -0.92], [-4.783, 5.836, -0.92], [1.594, 5.196, 0.92], [1.594, 3.239, 0.92], [-7.971, 5.196, 0.92], [-4.783, 8.433, 0.92], [-1.594, 5.196, 0.92], [-1.594, 3.239, 0.92], [-4.783, 5.196, 0.92], [-4.783, 3.239, 0.92], [0.0, 2.599, 1.841], [0.0, 0.642, 1.841], [-6.377, 7.792, 1.841], [-6.377, 5.836, 1.841], [-3.188, 2.599, 1.841], [0.0, 5.836, 1.841], [-3.188, 7.792, 1.841], [-3.188, 5.836, 1.841], [0.0, 0.002, 3.682], [-6.377, 8.433, 3.682], [-6.377, 5.196, 3.682], [-3.188, 8.433, 3.682], [0.0, 5.196, 3.682], [0.0, 3.239, 3.682], [-3.188, 5.196, 3.682], [-3.188, 3.239, 3.682], [1.598, 2.588, 4.588], [-7.967, 5.829, 4.615], [-4.78, 7.792, 4.599], [-4.785, 5.833, 4.616], [-1.596, 2.601, 4.594], [1.599, 5.841, 4.584], [-4.787, 2.605, 4.6], [-1.6, 5.841, 4.591], [1.617, 5.184, 6.412], [-1.614, 5.203, 6.427], [1.604, 3.232, 6.414], [-4.776, 8.435, 6.427], [-4.794, 3.244, 6.434], [-4.794, 5.202, 6.474], [-7.95, 5.192, 6.474], [-1.599, 3.245, 6.437], [0.009, 5.847, 7.277], [0.014, 2.576, 7.307], [-3.204, 2.607, 7.335], [0.003, 0.635, 7.362], [-6.359, 7.789, 7.348], [-3.191, 5.845, 7.388], [-3.204, 7.814, 7.379], [-6.371, 5.834, 7.442], [0.02, 5.163, 9.063], [-6.376, 8.461, 9.131], [0.015, 3.216, 9.144], [-3.176, 8.455, 9.191], [3.152, 5.209, 9.229], [-3.171, 5.203, 9.235], [-3.223, 3.239, 9.199], [-6.332, 5.214, 9.348], [-1.602, 2.572, 10.005], [-7.92, 7.852, 10.038], [-1.636, 7.675, 10.058], [1.522, 5.841, 10.119], [-1.492, 5.733, 10.106], [-8.023, 5.852, 10.265], [-4.714, 5.705, 10.368], [-4.788, 7.915, 10.637], [-0.001, 5.584, 11.987], [-3.844, 4.726, 12.254], [0.536, 1.094, 12.282], [-7.241, 8.721, 12.339], [-1.568, 3.039, 12.389], [-2.414, 7.695, 12.437], [0.033, 5.524, 15.095], [2.319, 3.988, 15.193], [0.732, 1.391, 15.17], [-3.899, 4.387, 15.151], [-2.321, 6.937, 15.186], [-1.573, 2.905, 15.208], [-4.808, 8.024, 15.326], [-6.404, 5.428, 15.469], [0.769, 1.524, 18.187], [-4.818, 8.039, 18.138], [-3.903, 4.277, 18.042], [0.048, 5.522, 18.02], [-6.402, 5.412, 18.203], [-2.321, 6.866, 18.026], [-1.538, 2.93, 18.053], [2.344, 4.108, 18.141]]}}], "notes_on_the_results": {"notes": ["in its cell the two crystals have mixed, so the interface isn't abrupt: the barrier there is that of the mixed layer found, and not of the contact's own crystal and face, and the interface energy includes the heat of that reaction, as far as this thin cell and short search let it go", "the search could add or remove atoms at the chemical potentials given, as if from a reservoir, and the interface energy includes what that gained; had the two crystals been their only source, with pure elements left over, the same cells would give 1.58 J/m², or less if those elements reacted in turn"]}, "run_times": ["structure search with the learned potential PET-MAD (165 atoms): 908 s on 16 vCPUs (AMD EPYC).", "r²SCAN relaxation in our DFT code (165 atoms): 296 s on 16 vCPUs (Intel Xeon).", "r²SCAN single point in our DFT code (165 atoms): 993 s on 16 vCPUs (AMD EPYC)."]}